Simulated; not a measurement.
{"material": "amorphous Nd₀.₉Sc₀.₁O₁.₅ on GaN", "family": "amorphous insulators on GaN and silicon carbide", "design": {"channel": "GaN", "host": "Nd", "guest": "Sc", "share": 0.1, "nitrogen": 0}, "what": "one periodic stack of amorphous Nd₀.₉Sc₀.₁O₁.₅ and GaN(0001), with two interfaces", "formula": "Ga120Nd36Sc4H18N120O69", "method": "Quenched from the melt with the learned potential PET-MAD, and partly relaxed in r²SCAN (our DFT code) with the channel's inner planes held. The barriers use this stack's line-up, HSE06 edges for the channel, and dielectric-dependent PBE0 edges for the vibrating glass. The channel is two mirrored halves, whose backs are capped with hydrogen and face each other across a gap.", "check_against_measurements": {"summary": "Barriers for holes were compared with 18 photoemission values from three groups, mostly of simple oxides on GaN. A change of insulator within one group's values was 0.63 eV off, against 1.03 eV for predicting no change, but among the metal oxides alone it was hardly better than predicting no change. Barriers for electrons failed the same check (1.6 eV off, no better than no change), and oxynitrides, the interface's own dipole and the other properties are unchecked.", "properties": {"barrier for holes": {"bar": "missed, with an error in a change of 0.63 eV, where 0.5 was allowed and predicting no change gives 1.03", "least_change_taken_as_resolved": "0.65 eV"}}, "failed": {"barrier for electrons": "an error in a change of 1.63 eV, against a bar of 0.50 and 1.60 for predicting no change"}}, "known_limit": "Against 12 measured cases on GaN and SiC, ten of this method's conduction edges were within about 0.8 eV, as often high as low. MgO's was about 3 eV too low, and that of an oxide of Al and Ti 1.5 eV too high. So a change in the barrier for electrons between insulators was no better than predicting none. Where our DFT code holds a lanthanide's 4f shell in the core, it uses pslibrary's PAW files with an added f projector. That projector was set by agreement with VASP, so a repeat in VASP isn't wholly independent.", "caveats": ["The learned potential treated Nd as La. DFT has Nd with its 4f shell in the core, so the edges leave out any 4f levels.", "By our own rule, a cell is partly crystallised if its cations' strongest Bragg peak is over half a perfect crystal's. Glassy ones have 0.15 to 0.4 of it, and some lie between.", "The hybrid's gaps of these glasses can miss those of real films by about 2 eV either way. Silica's is 9.9 eV against a measured 8.9 (Afanas'ev and Stesmans, 2000), and MgO's barriers on GaN are 2.3 eV for holes and 0.1 for electrons, against a measured 1.2 and 2.8 (Supardan and colleagues, 2019)."], "quench_ps": 13.8, "partly_crystallised": false, "strongest_bragg_peak_of_the_cations": 0.246, "barriers_ev": {"electrons": 1.664, "holes": 0.331}, "r2scan_gap_at_one_k_point_ev": 2.048, "largest_force_left_ev_angstrom": 0.484, "structure_from_learned_potential": {"lattice_angstrom": [[9.567, 5.524, 0.0], [-9.567, 5.524, 0.0], [0.0, 0.0, 47.978]], "sites_fractional": [["Ga", 0.9963, 0.4984, 0.5755], ["Ga", 0.1607, 0.8263, 0.588], ["Ga", 0.0001, 0.9974, 0.5877], ["Ga", 0.1657, 0.3371, 0.5865], ["Ga", 0.3371, 0.6648, 0.5839], ["Ga", 0.3353, 0.1638, 0.5882], ["Ga", 0.5021, 0.4952, 0.588], ["Ga", 0.6668, 0.8365, 0.5852], ["Ga", 0.4936, 0.994, 0.5827], ["Ga", 0.6765, 0.3252, 0.5852], ["Ga", 0.8294, 0.6618, 0.5866], ["Ga", 0.8328, 0.1639, 0.5751], ["N", 0.1668, 0.6641, 0.5715], ["N", 0.3244, 0.9937, 0.5722], ["N", 0.1673, 0.168, 0.5738], ["N", 0.3357, 0.496, 0.5722], ["N", 0.4993, 0.8311, 0.5704], ["N", 0.5062, 0.3289, 0.5739], ["N", 0.6651, 0.6662, 0.5729], ["N", 0.8371, 0.9985, 0.571], ["N", 0.6641, 0.1593, 0.569], ["N", 0.8301, 0.4984, 0.57], ["N", 0.9969, 0.8294, 0.5731], ["N", 0.9996, 0.3324, 0.5696], ["Ga", 0.1697, 0.67, 0.5299], ["Ga", 0.331, 0.9996, 0.5313], ["Ga", 0.167, 0.1664, 0.5322], ["Ga", 0.3345, 0.4992, 0.5313], ["Ga", 0.5005, 0.8332, 0.5302], ["Ga", 0.4998, 0.3326, 0.5321], ["Ga", 0.6658, 0.6658, 0.5317], ["Ga", 0.834, 0.9965, 0.5297], ["Ga", 0.6641, 0.1661, 0.5287], ["Ga", 0.8303, 0.5003, 0.5293], ["Ga", 0.9999, 0.8328, 0.5319], ["Ga", 0.0024, 0.3334, 0.5282], ["N", 0.0, 0.5, 0.5173], ["N", 0.1667, 0.8333, 0.5173], ["N", 0.0, 0.0, 0.5173], ["N", 0.1667, 0.3333, 0.5173], ["N", 0.3333, 0.6667, 0.5173], ["N", 0.3333, 0.1667, 0.5173], ["N", 0.5, 0.5, 0.5173], ["N", 0.6667, 0.8333, 0.5173], ["N", 0.5, 0.0, 0.5173], ["N", 0.6667, 0.3333, 0.5173], ["N", 0.8333, 0.6667, 0.5173], ["N", 0.8333, 0.1667, 0.5173], ["Ga", 0.0, 0.5, 0.4765], ["Ga", 0.1667, 0.8333, 0.4765], ["Ga", 0.0, 0.0, 0.4765], ["Ga", 0.1667, 0.3333, 0.4765], ["Ga", 0.3333, 0.6667, 0.4765], ["Ga", 0.3333, 0.1667, 0.4765], ["Ga", 0.5, 0.5, 0.4765], ["Ga", 0.6667, 0.8333, 0.4765], ["Ga", 0.5, 0.0, 0.4765], ["Ga", 0.6667, 0.3333, 0.4765], ["Ga", 0.8333, 0.6667, 0.4765], ["Ga", 0.8333, 0.1667, 0.4765], ["N", 0.1667, 0.6667, 0.4632], ["N", 0.3333, 1.0, 0.4632], ["N", 0.1667, 0.1667, 0.4632], ["N", 0.3333, 0.5, 0.4632], ["N", 0.5, 0.8333, 0.4632], ["N", 0.5, 0.3333, 0.4632], ["N", 0.6667, 0.6667, 0.4632], ["N", 0.8333, 1.0, 0.4632], ["N", 0.6667, 0.1667, 0.4632], ["N", 0.8333, 0.5, 0.4632], ["N", 0.0, 0.8333, 0.4632], ["N", 1.0, 0.3333, 0.4632], ["Ga", 0.1667, 0.6667, 0.4224], ["Ga", 0.3333, 1.0, 0.4224], ["Ga", 0.1667, 0.1667, 0.4224], ["Ga", 0.3333, 0.5, 0.4224], ["Ga", 0.5, 0.8333, 0.4224], ["Ga", 0.5, 0.3333, 0.4224], ["Ga", 0.6667, 0.6667, 0.4224], ["Ga", 0.8333, 1.0, 0.4224], ["Ga", 0.6667, 0.1667, 0.4224], ["Ga", 0.8333, 0.5, 0.4224], ["Ga", 0.0, 0.8333, 0.4224], ["Ga", 1.0, 0.3333, 0.4224], ["N", 0.0, 0.5, 0.4091], ["N", 0.1667, 0.8333, 0.4091], ["N", 0.0, 0.0, 0.4091], ["N", 0.1667, 0.3333, 0.4091], ["N", 0.3333, 0.6667, 0.4091], ["N", 0.3333, 0.1667, 0.4091], ["N", 0.5, 0.5, 0.4091], ["N", 0.6667, 0.8333, 0.4091], ["N", 0.5, 0.0, 0.4091], ["N", 0.6667, 0.3333, 0.4091], ["N", 0.8333, 0.6667, 0.4091], ["N", 0.8333, 0.1667, 0.4091], ["Ga", 0.0, 0.5, 0.3683], ["Ga", 0.1667, 0.8333, 0.3683], ["Ga", 0.0, 0.0, 0.3683], ["Ga", 0.1667, 0.3333, 0.3683], ["Ga", 0.3333, 0.6667, 0.3683], ["Ga", 0.3333, 0.1667, 0.3683], ["Ga", 0.5, 0.5, 0.3683], ["Ga", 0.6667, 0.8333, 0.3683], ["Ga", 0.5, 0.0, 0.3683], ["Ga", 0.6667, 0.3333, 0.3683], ["Ga", 0.8333, 0.6667, 0.3683], ["Ga", 0.8333, 0.1667, 0.3683], ["N", 0.1667, 0.6667, 0.3549], ["N", 0.3333, 1.0, 0.3549], ["N", 0.1667, 0.1667, 0.3549], ["N", 0.3333, 0.5, 0.3549], ["N", 0.5, 0.8333, 0.3549], ["N", 0.5, 0.3333, 0.3549], ["N", 0.6667, 0.6667, 0.3549], ["N", 0.8333, 1.0, 0.3549], ["N", 0.6667, 0.1667, 0.3549], ["N", 0.8333, 0.5, 0.3549], ["N", 0.0, 0.8333, 0.3549], ["N", 1.0, 0.3333, 0.3549], ["H", 0.3333, 1.0, 0.3337], ["H", 0.1667, 0.1667, 0.3337], ["H", 0.3333, 0.5, 0.3337], ["H", 0.5, 0.8333, 0.3337], ["H", 0.6667, 0.6667, 0.3337], ["H", 0.6667, 0.1667, 0.3337], ["H", 0.8333, 0.5, 0.3337], ["H", 0.0, 0.8333, 0.3337], ["H", 1.0, 0.3333, 0.3337], ["Ga", 0.0002, 0.5024, 0.9995], ["Ga", 0.1679, 0.8325, 0.9994], ["Ga", 0.0135, 0.0054, 0.0003], ["Ga", 0.1648, 0.3343, 0.997], ["Ga", 0.3324, 0.666, 0.0098], ["Ga", 0.3392, 0.1709, 0.9979], ["Ga", 0.5008, 0.5017, 0.9996], ["Ga", 0.6704, 0.832, 0.0086], ["Ga", 0.4997, 0.0005, 0.9998], ["Ga", 0.6726, 0.3295, 0.999], ["Ga", 0.8376, 0.6668, 0.9971], ["Ga", 0.8291, 0.1586, 0.9985], ["N", 0.1667, 0.6674, 0.0147], ["N", 0.3334, 0.0014, 0.013], ["N", 0.1755, 0.176, 0.0129], ["N", 0.3319, 0.4979, 0.0137], ["N", 0.5027, 0.8336, 0.0143], ["N", 0.5054, 0.3361, 0.0121], ["N", 0.6701, 0.6649, 0.0135], ["N", 0.8392, 0.9986, 0.0135], ["N", 0.6666, 0.1614, 0.0136], ["N", 0.8343, 0.5017, 0.0129], ["N", 0.0015, 0.832, 0.0128], ["N", 0.9967, 0.3302, 0.0117], ["Ga", 0.1634, 0.6667, 0.0555], ["Ga", 0.3328, 0.0007, 0.0537], ["Ga", 0.169, 0.1686, 0.0536], ["Ga", 0.3327, 0.4962, 0.055], ["Ga", 0.5008, 0.8359, 0.0564], ["Ga", 0.5007, 0.3324, 0.0533], ["Ga", 0.6677, 0.6637, 0.0548], ["Ga", 0.8371, 0.003, 0.055], ["Ga", 0.6673, 0.1669, 0.054], ["Ga", 0.833, 0.5002, 0.0535], ["Ga", 0.9996, 0.8326, 0.0536], ["Ga", 0.9999, 0.3331, 0.0531], ["N", 0.0, 0.5, 0.0675], ["N", 0.1667, 0.8333, 0.0675], ["N", 0.0, 0.0, 0.0675], ["N", 0.1667, 0.3333, 0.0675], ["N", 0.3333, 0.6667, 0.0675], ["N", 0.3333, 0.1667, 0.0675], ["N", 0.5, 0.5, 0.0675], ["N", 0.6667, 0.8333, 0.0675], ["N", 0.5, 0.0, 0.0675], ["N", 0.6667, 0.3333, 0.0675], ["N", 0.8333, 0.6667, 0.0675], ["N", 0.8333, 0.1667, 0.0675], ["Ga", 0.0, 0.5, 0.1083], ["Ga", 0.1667, 0.8333, 0.1083], ["Ga", 0.0, 0.0, 0.1083], ["Ga", 0.1667, 0.3333, 0.1083], ["Ga", 0.3333, 0.6667, 0.1083], ["Ga", 0.3333, 0.1667, 0.1083], ["Ga", 0.5, 0.5, 0.1083], ["Ga", 0.6667, 0.8333, 0.1083], ["Ga", 0.5, 0.0, 0.1083], ["Ga", 0.6667, 0.3333, 0.1083], ["Ga", 0.8333, 0.6667, 0.1083], ["Ga", 0.8333, 0.1667, 0.1083], ["N", 0.1667, 0.6667, 0.1216], ["N", 0.3333, 1.0, 0.1216], ["N", 0.1667, 0.1667, 0.1216], ["N", 0.3333, 0.5, 0.1216], ["N", 0.5, 0.8333, 0.1216], ["N", 0.5, 0.3333, 0.1216], ["N", 0.6667, 0.6667, 0.1216], ["N", 0.8333, 1.0, 0.1216], ["N", 0.6667, 0.1667, 0.1216], ["N", 0.8333, 0.5, 0.1216], ["N", 0.0, 0.8333, 0.1216], ["N", 1.0, 0.3333, 0.1216], ["Ga", 0.1667, 0.6667, 0.1624], ["Ga", 0.3333, 1.0, 0.1624], ["Ga", 0.1667, 0.1667, 0.1624], ["Ga", 0.3333, 0.5, 0.1624], ["Ga", 0.5, 0.8333, 0.1624], ["Ga", 0.5, 0.3333, 0.1624], ["Ga", 0.6667, 0.6667, 0.1624], ["Ga", 0.8333, 1.0, 0.1624], ["Ga", 0.6667, 0.1667, 0.1624], ["Ga", 0.8333, 0.5, 0.1624], ["Ga", 0.0, 0.8333, 0.1624], ["Ga", 1.0, 0.3333, 0.1624], ["N", 0.0, 0.5, 0.1757], ["N", 0.1667, 0.8333, 0.1757], ["N", 0.0, 0.0, 0.1757], ["N", 0.1667, 0.3333, 0.1757], ["N", 0.3333, 0.6667, 0.1757], ["N", 0.3333, 0.1667, 0.1757], ["N", 0.5, 0.5, 0.1757], ["N", 0.6667, 0.8333, 0.1757], ["N", 0.5, 0.0, 0.1757], ["N", 0.6667, 0.3333, 0.1757], ["N", 0.8333, 0.6667, 0.1757], ["N", 0.8333, 0.1667, 0.1757], ["Ga", 0.0, 0.5, 0.2165], ["Ga", 0.1667, 0.8333, 0.2165], ["Ga", 0.0, 0.0, 0.2165], ["Ga", 0.1667, 0.3333, 0.2165], ["Ga", 0.3333, 0.6667, 0.2165], ["Ga", 0.3333, 0.1667, 0.2165], ["Ga", 0.5, 0.5, 0.2165], ["Ga", 0.6667, 0.8333, 0.2165], ["Ga", 0.5, 0.0, 0.2165], ["Ga", 0.6667, 0.3333, 0.2165], ["Ga", 0.8333, 0.6667, 0.2165], ["Ga", 0.8333, 0.1667, 0.2165], ["N", 0.1667, 0.6667, 0.2299], ["N", 0.3333, 1.0, 0.2299], ["N", 0.1667, 0.1667, 0.2299], ["N", 0.3333, 0.5, 0.2299], ["N", 0.5, 0.8333, 0.2299], ["N", 0.5, 0.3333, 0.2299], ["N", 0.6667, 0.6667, 0.2299], ["N", 0.8333, 1.0, 0.2299], ["N", 0.6667, 0.1667, 0.2299], ["N", 0.8333, 0.5, 0.2299], ["N", 0.0, 0.8333, 0.2299], ["N", 1.0, 0.3333, 0.2299], ["H", 0.3333, 1.0, 0.2511], ["H", 0.1667, 0.1667, 0.2511], ["H", 0.3333, 0.5, 0.2511], ["H", 0.5, 0.8333, 0.2511], ["H", 0.6667, 0.6667, 0.2511], ["H", 0.6667, 0.1667, 0.2511], ["H", 0.8333, 0.5, 0.2511], ["H", 0.0, 0.8333, 0.2511], ["H", 1.0, 0.3333, 0.2511], ["Nd", 0.6578, 0.6026, 0.7209], ["Sc", 0.181, 0.0045, 0.7154], ["O", 0.73, 0.9199, 0.8615], ["Nd", 0.6413, 0.8899, 0.7668], ["O", 0.8899, 0.7465, 0.817], ["Nd", 0.3629, 0.7673, 0.7097], ["O", 0.9736, 0.1152, 0.91], ["O", 0.7871, 0.2072, 0.8952], ["O", 0.244, 0.1983, 0.8695], ["Nd", 0.5226, 0.6922, 0.6503], ["O", 0.7456, 0.4535, 0.8262], ["O", 0.1734, 0.9622, 0.9109], ["Sc", 0.3207, 0.9851, 0.9421], ["O", 0.4441, 0.7258, 0.8722], ["O", 0.0569, 0.7314, 0.7694], ["O", 0.4903, 0.8795, 0.669], ["O", 0.2306, 0.6776, 0.8138], ["O", 0.1905, 0.3287, 0.7766], ["O", 0.7278, 0.7214, 0.763], ["O", 0.8664, 0.3789, 0.7792], ["O", 0.4789, 0.3534, 0.799], ["Nd", 0.9757, 0.5776, 0.8102], ["O", 0.33, 0.1592, 0.6268], ["O", 0.6921, 0.3182, 0.9615], ["Nd", 0.9415, 0.7807, 0.6585], ["O", 0.4955, 0.5254, 0.9623], ["Sc", 0.4127, 0.4043, 0.8728], ["O", 0.5314, 0.7296, 0.8044], ["O", 0.8302, 0.6745, 0.9585], ["O", 0.1986, 0.039, 0.7604], ["Nd", 0.8609, 0.993, 0.7077], ["Nd", 0.6211, 0.4384, 0.9359], ["Nd", 0.3115, 0.5783, 0.781], ["O", 0.293, 0.5535, 0.6784], ["Nd", 0.2397, 0.2177, 0.8191], ["O", 0.3565, 0.1706, 0.9589], ["Nd", 0.289, 0.9108, 0.783], ["O", 0.593, 0.1891, 0.6718], ["O", 0.9854, 0.2013, 0.6846], ["Nd", 0.6369, 0.245, 0.8008], ["O", 0.2344, 0.9901, 0.8268], ["Nd", 0.1407, 0.5663, 0.6463], ["O", 0.8428, 0.778, 0.8957], ["Nd", 0.2017, 0.5672, 0.8609], ["O", 0.1576, 0.5558, 0.7354], ["O", 0.6096, 0.7906, 0.9239], ["Nd", 0.5829, 0.1539, 0.7195], ["O", 0.1454, 0.7902, 0.6262], ["Nd", 0.6545, 0.4105, 0.6499], ["O", 0.7457, 0.3137, 0.6203], ["Nd", 0.9922, 0.6204, 0.7245], ["O", 0.3349, 0.6689, 0.6219], ["Nd", 0.3645, 0.0714, 0.8724], ["O", 0.8102, 0.1173, 0.961], ["O", 0.9711, 0.3621, 0.8414], ["O", 0.511, 0.4937, 0.6266], ["O", 0.8148, 0.5605, 0.6858], ["Nd", 0.8569, 0.8873, 0.9369], ["Nd", 0.6374, 0.5886, 0.8145], ["Nd", 0.5416, 0.8963, 0.8379], ["Nd", 0.9628, 0.8856, 0.7752], ["O", 0.9901, 0.9934, 0.6259], ["O", 0.5964, 0.3744, 0.7293], ["Nd", 0.6307, 0.0168, 0.9254], ["Nd", 0.9236, 0.1504, 0.865], ["O", 0.1713, 0.3616, 0.9586], ["Sc", 0.6374, 0.7422, 0.8838], ["O", 0.126, 0.3539, 0.6231], ["O", 0.1756, 0.8187, 0.9615], ["O", 0.8182, 0.6225, 0.624], ["Nd", 0.0268, 0.6802, 0.9241], ["O", 0.0191, 0.5285, 0.9621], ["O", 0.6505, 0.9792, 0.7209], ["O", 0.3097, 0.438, 0.84], ["O", 0.3632, 0.4392, 0.9095], ["O", 0.4223, 0.5233, 0.7361], ["O", 0.3492, 0.9799, 0.7099], ["O", 0.6706, 0.8762, 0.6223], ["Nd", 0.6893, 0.0792, 0.6457], ["O", 0.0428, 0.6751, 0.8632], ["Nd", 0.9471, 0.2244, 0.7892], ["O", 0.6993, 0.058, 0.8003], ["Nd", 0.1927, 0.1927, 0.9269], ["O", 0.1382, 0.7059, 0.6856], ["O", 0.6031, 0.5712, 0.8626], ["Nd", 0.1531, 0.1863, 0.6501], ["O", 0.4283, 0.9799, 0.9083], ["O", 0.7235, 0.7737, 0.6832], ["O", 0.5054, 0.0251, 0.6197], ["O", 0.3997, 0.8012, 0.7589], ["Nd", 0.9382, 0.3353, 0.9355], ["Nd", 0.3363, 0.9735, 0.6541], ["O", 0.5224, 0.3064, 0.89], ["Nd", 0.7481, 0.3684, 0.8708], ["O", 0.8933, 0.0444, 0.7555], ["Nd", 0.0014, 0.8504, 0.8582], ["O", 0.1393, 0.9894, 0.6736], ["O", 0.5659, 0.1276, 0.8451], ["O", 0.4788, 0.9658, 0.9626], ["O", 0.977, 0.8452, 0.7217], ["O", 0.484, 0.1207, 0.7652], ["O", 0.9991, 0.0879, 0.8208], ["Nd", 0.1856, 0.3853, 0.7137], ["O", 0.1461, 0.5426, 0.91], ["Nd", 0.3852, 0.2866, 0.7538], ["Nd", 0.3485, 0.589, 0.9369], ["O", 0.8298, 0.4761, 0.913], ["O", 0.0435, 0.027, 0.963], ["O", 0.2444, 0.21, 0.7115]]}, "structure_after_r2scan": {"lattice_angstrom": [[9.567, 5.524, 0.0], [-9.567, 5.524, 0.0], [0.0, 0.0, 47.978]], "sites_fractional": [["Ga", 0.9959, 0.4989, 0.5773], ["Ga", 0.1633, 0.8288, 0.5891], ["Ga", 0.9995, 0.9972, 0.5878], ["Ga", 0.166, 0.3399, 0.5873], ["Ga", 0.3397, 0.6666, 0.5842], ["Ga", 0.3333, 0.1654, 0.5891], ["Ga", 0.5042, 0.4993, 0.5896], ["Ga", 0.6675, 0.8409, 0.5863], ["Ga", 0.4921, 0.9955, 0.5837], ["Ga", 0.6745, 0.3259, 0.5862], ["Ga", 0.8319, 0.6645, 0.5884], ["Ga", 0.8325, 0.1644, 0.5768], ["N", 0.1673, 0.6648, 0.5722], ["N", 0.324, 0.9963, 0.5723], ["N", 0.1662, 0.1699, 0.574], ["N", 0.3372, 0.4971, 0.5725], ["N", 0.5002, 0.8344, 0.5705], ["N", 0.5054, 0.3313, 0.5746], ["N", 0.6674, 0.6699, 0.5739], ["N", 0.8372, 0.9998, 0.5709], ["N", 0.6641, 0.1606, 0.5698], ["N", 0.83, 0.4995, 0.5709], ["N", 0.9988, 0.8299, 0.5735], ["N", 0.9991, 0.3332, 0.57], ["Ga", 0.1694, 0.6698, 0.5306], ["Ga", 0.3307, 0.9999, 0.5318], ["Ga", 0.167, 0.1668, 0.5326], ["Ga", 0.3349, 0.4991, 0.5317], ["Ga", 0.5008, 0.8339, 0.5306], ["Ga", 0.4996, 0.333, 0.5327], ["Ga", 0.6662, 0.6665, 0.5325], ["Ga", 0.834, 0.997, 0.5301], ["Ga", 0.6642, 0.1661, 0.5295], ["Ga", 0.8304, 0.5006, 0.5302], ["Ga", 1.0, 0.8325, 0.5324], ["Ga", 0.0022, 0.3335, 0.5289], ["N", 0.0, 0.5, 0.5173], ["N", 0.1667, 0.8333, 0.5173], ["N", 0.0, 0.0, 0.5173], ["N", 0.1667, 0.3333, 0.5173], ["N", 0.3333, 0.6667, 0.5173], ["N", 0.3333, 0.1667, 0.5173], ["N", 0.5, 0.5, 0.5173], ["N", 0.6667, 0.8333, 0.5173], ["N", 0.5, 0.0, 0.5173], ["N", 0.6667, 0.3333, 0.5173], ["N", 0.8333, 0.6667, 0.5173], ["N", 0.8333, 0.1667, 0.5173], ["Ga", 0.0, 0.5, 0.4765], ["Ga", 0.1667, 0.8333, 0.4765], ["Ga", 0.0, 0.0, 0.4765], ["Ga", 0.1667, 0.3333, 0.4765], ["Ga", 0.3333, 0.6667, 0.4765], ["Ga", 0.3333, 0.1667, 0.4765], ["Ga", 0.5, 0.5, 0.4765], ["Ga", 0.6667, 0.8333, 0.4765], ["Ga", 0.5, 0.0, 0.4765], ["Ga", 0.6667, 0.3333, 0.4765], ["Ga", 0.8333, 0.6667, 0.4765], ["Ga", 0.8333, 0.1667, 0.4765], ["N", 0.1667, 0.6667, 0.4632], ["N", 0.3333, 1.0, 0.4632], ["N", 0.1667, 0.1667, 0.4632], ["N", 0.3333, 0.5, 0.4632], ["N", 0.5, 0.8333, 0.4632], ["N", 0.5, 0.3333, 0.4632], ["N", 0.6667, 0.6667, 0.4632], ["N", 0.8333, 1.0, 0.4632], ["N", 0.6667, 0.1667, 0.4632], ["N", 0.8333, 0.5, 0.4632], ["N", 0.0, 0.8333, 0.4632], ["N", 1.0, 0.3333, 0.4632], ["Ga", 0.1667, 0.6667, 0.4224], ["Ga", 0.3333, 1.0, 0.4224], ["Ga", 0.1667, 0.1667, 0.4224], ["Ga", 0.3333, 0.5, 0.4224], ["Ga", 0.5, 0.8333, 0.4224], ["Ga", 0.5, 0.3333, 0.4224], ["Ga", 0.6667, 0.6667, 0.4224], ["Ga", 0.8333, 1.0, 0.4224], ["Ga", 0.6667, 0.1667, 0.4224], ["Ga", 0.8333, 0.5, 0.4224], ["Ga", 0.0, 0.8333, 0.4224], ["Ga", 1.0, 0.3333, 0.4224], ["N", 0.0, 0.5, 0.4091], ["N", 0.1667, 0.8333, 0.4091], ["N", 0.0, 0.0, 0.4091], ["N", 0.1667, 0.3333, 0.4091], ["N", 0.3333, 0.6667, 0.4091], ["N", 0.3333, 0.1667, 0.4091], ["N", 0.5, 0.5, 0.4091], ["N", 0.6667, 0.8333, 0.4091], ["N", 0.5, 0.0, 0.4091], ["N", 0.6667, 0.3333, 0.4091], ["N", 0.8333, 0.6667, 0.4091], ["N", 0.8333, 0.1667, 0.4091], ["Ga", 0.0, 0.5, 0.3683], ["Ga", 0.1667, 0.8333, 0.3683], ["Ga", 0.0, 0.0, 0.3683], ["Ga", 0.1667, 0.3333, 0.3683], ["Ga", 0.3333, 0.6667, 0.3683], ["Ga", 0.3333, 0.1667, 0.3683], ["Ga", 0.5, 0.5, 0.3683], ["Ga", 0.6667, 0.8333, 0.3683], ["Ga", 0.5, 0.0, 0.3683], ["Ga", 0.6667, 0.3333, 0.3683], ["Ga", 0.8333, 0.6667, 0.3683], ["Ga", 0.8333, 0.1667, 0.3683], ["N", 0.1667, 0.6667, 0.3549], ["N", 0.3333, 1.0, 0.3549], ["N", 0.1667, 0.1667, 0.3549], ["N", 0.3333, 0.5, 0.3549], ["N", 0.5, 0.8333, 0.3549], ["N", 0.5, 0.3333, 0.3549], ["N", 0.6667, 0.6667, 0.3549], ["N", 0.8333, 1.0, 0.3549], ["N", 0.6667, 0.1667, 0.3549], ["N", 0.8333, 0.5, 0.3549], ["N", 0.0, 0.8333, 0.3549], ["N", 1.0, 0.3333, 0.3549], ["H", 0.3333, 1.0, 0.3337], ["H", 0.1667, 0.1667, 0.3337], ["H", 0.3333, 0.5, 0.3337], ["H", 0.5, 0.8333, 0.3337], ["H", 0.6667, 0.6667, 0.3337], ["H", 0.6667, 0.1667, 0.3337], ["H", 0.8333, 0.5, 0.3337], ["H", 0.0, 0.8333, 0.3337], ["H", 1.0, 0.3333, 0.3337], ["Ga", 0.9975, 0.4998, 0.9988], ["Ga", 0.1688, 0.8329, 0.0], ["Ga", 0.0119, 0.0076, 0.9986], ["Ga", 0.1681, 0.3352, 0.9958], ["Ga", 0.3316, 0.6663, 0.0081], ["Ga", 0.3372, 0.17, 0.9975], ["Ga", 0.502, 0.5047, 0.999], ["Ga", 0.6698, 0.8321, 0.0065], ["Ga", 0.5008, 0.0022, 0.9982], ["Ga", 0.6688, 0.3329, 0.9978], ["Ga", 0.8386, 0.6708, 0.9966], ["Ga", 0.8285, 0.1609, 0.9975], ["N", 0.1649, 0.6651, 0.0145], ["N", 0.3353, 0.0024, 0.0128], ["N", 0.1746, 0.1756, 0.0127], ["N", 0.3323, 0.4992, 0.0133], ["N", 0.5022, 0.8345, 0.0135], ["N", 0.5021, 0.3369, 0.0121], ["N", 0.6714, 0.667, 0.0137], ["N", 0.8376, 0.9999, 0.0128], ["N", 0.6665, 0.1649, 0.0128], ["N", 0.8336, 0.5035, 0.0124], ["N", 0.003, 0.8359, 0.0126], ["N", 0.9989, 0.3304, 0.0113], ["Ga", 0.1635, 0.6663, 0.055], ["Ga", 0.3335, 0.0013, 0.0533], ["Ga", 0.1689, 0.1687, 0.0531], ["Ga", 0.3325, 0.4964, 0.0544], ["Ga", 0.5009, 0.8358, 0.0554], ["Ga", 0.5003, 0.3326, 0.0529], ["Ga", 0.668, 0.6645, 0.0544], ["Ga", 0.8367, 0.0028, 0.0542], ["Ga", 0.6672, 0.1674, 0.0532], ["Ga", 0.8327, 0.5004, 0.0529], ["Ga", 0.9996, 0.8334, 0.0532], ["Ga", 0.0003, 0.3329, 0.0525], ["N", 0.0, 0.5, 0.0675], ["N", 0.1667, 0.8333, 0.0675], ["N", 0.0, 0.0, 0.0675], ["N", 0.1667, 0.3333, 0.0675], ["N", 0.3333, 0.6667, 0.0675], ["N", 0.3333, 0.1667, 0.0675], ["N", 0.5, 0.5, 0.0675], ["N", 0.6667, 0.8333, 0.0675], ["N", 0.5, 0.0, 0.0675], ["N", 0.6667, 0.3333, 0.0675], ["N", 0.8333, 0.6667, 0.0675], ["N", 0.8333, 0.1667, 0.0675], ["Ga", 0.0, 0.5, 0.1083], ["Ga", 0.1667, 0.8333, 0.1083], ["Ga", 0.0, 0.0, 0.1083], ["Ga", 0.1667, 0.3333, 0.1083], ["Ga", 0.3333, 0.6667, 0.1083], ["Ga", 0.3333, 0.1667, 0.1083], ["Ga", 0.5, 0.5, 0.1083], ["Ga", 0.6667, 0.8333, 0.1083], ["Ga", 0.5, 0.0, 0.1083], ["Ga", 0.6667, 0.3333, 0.1083], ["Ga", 0.8333, 0.6667, 0.1083], ["Ga", 0.8333, 0.1667, 0.1083], ["N", 0.1667, 0.6667, 0.1216], ["N", 0.3333, 1.0, 0.1216], ["N", 0.1667, 0.1667, 0.1216], ["N", 0.3333, 0.5, 0.1216], ["N", 0.5, 0.8333, 0.1216], ["N", 0.5, 0.3333, 0.1216], ["N", 0.6667, 0.6667, 0.1216], ["N", 0.8333, 1.0, 0.1216], ["N", 0.6667, 0.1667, 0.1216], ["N", 0.8333, 0.5, 0.1216], ["N", 0.0, 0.8333, 0.1216], ["N", 1.0, 0.3333, 0.1216], ["Ga", 0.1667, 0.6667, 0.1624], ["Ga", 0.3333, 1.0, 0.1624], ["Ga", 0.1667, 0.1667, 0.1624], ["Ga", 0.3333, 0.5, 0.1624], ["Ga", 0.5, 0.8333, 0.1624], ["Ga", 0.5, 0.3333, 0.1624], ["Ga", 0.6667, 0.6667, 0.1624], ["Ga", 0.8333, 1.0, 0.1624], ["Ga", 0.6667, 0.1667, 0.1624], ["Ga", 0.8333, 0.5, 0.1624], ["Ga", 0.0, 0.8333, 0.1624], ["Ga", 1.0, 0.3333, 0.1624], ["N", 0.0, 0.5, 0.1757], ["N", 0.1667, 0.8333, 0.1757], ["N", 0.0, 0.0, 0.1757], ["N", 0.1667, 0.3333, 0.1757], ["N", 0.3333, 0.6667, 0.1757], ["N", 0.3333, 0.1667, 0.1757], ["N", 0.5, 0.5, 0.1757], ["N", 0.6667, 0.8333, 0.1757], ["N", 0.5, 0.0, 0.1757], ["N", 0.6667, 0.3333, 0.1757], ["N", 0.8333, 0.6667, 0.1757], ["N", 0.8333, 0.1667, 0.1757], ["Ga", 0.0, 0.5, 0.2165], ["Ga", 0.1667, 0.8333, 0.2165], ["Ga", 0.0, 0.0, 0.2165], ["Ga", 0.1667, 0.3333, 0.2165], ["Ga", 0.3333, 0.6667, 0.2165], ["Ga", 0.3333, 0.1667, 0.2165], ["Ga", 0.5, 0.5, 0.2165], ["Ga", 0.6667, 0.8333, 0.2165], ["Ga", 0.5, 0.0, 0.2165], ["Ga", 0.6667, 0.3333, 0.2165], ["Ga", 0.8333, 0.6667, 0.2165], ["Ga", 0.8333, 0.1667, 0.2165], ["N", 0.1667, 0.6667, 0.2299], ["N", 0.3333, 1.0, 0.2299], ["N", 0.1667, 0.1667, 0.2299], ["N", 0.3333, 0.5, 0.2299], ["N", 0.5, 0.8333, 0.2299], ["N", 0.5, 0.3333, 0.2299], ["N", 0.6667, 0.6667, 0.2299], ["N", 0.8333, 1.0, 0.2299], ["N", 0.6667, 0.1667, 0.2299], ["N", 0.8333, 0.5, 0.2299], ["N", 0.0, 0.8333, 0.2299], ["N", 1.0, 0.3333, 0.2299], ["H", 0.3333, 1.0, 0.2511], ["H", 0.1667, 0.1667, 0.2511], ["H", 0.3333, 0.5, 0.2511], ["H", 0.5, 0.8333, 0.2511], ["H", 0.6667, 0.6667, 0.2511], ["H", 0.6667, 0.1667, 0.2511], ["H", 0.8333, 0.5, 0.2511], ["H", 0.0, 0.8333, 0.2511], ["H", 1.0, 0.3333, 0.2511], ["Nd", 0.6526, 0.6012, 0.7226], ["Sc", 0.1824, 0.0149, 0.7177], ["O", 0.6777, 0.9549, 0.8679], ["Nd", 0.6426, 0.8927, 0.7669], ["O", 0.891, 0.7406, 0.8151], ["Nd", 0.3567, 0.7779, 0.7108], ["O", 0.9932, 0.1441, 0.9098], ["O", 0.8015, 0.2361, 0.8982], ["O", 0.2677, 0.2059, 0.8727], ["Nd", 0.5338, 0.7095, 0.652], ["O", 0.7481, 0.4486, 0.8255], ["O", 0.1415, 0.9352, 0.9142], ["Sc", 0.3177, 0.9822, 0.9415], ["O", 0.4249, 0.7067, 0.8758], ["O", 0.0651, 0.7317, 0.7699], ["O", 0.4832, 0.8853, 0.6695], ["O", 0.2429, 0.6857, 0.8164], ["O", 0.1927, 0.334, 0.7802], ["O", 0.7276, 0.7215, 0.7629], ["O", 0.875, 0.3749, 0.7805], ["O", 0.4714, 0.3462, 0.8033], ["Nd", 0.9769, 0.5743, 0.809], ["O", 0.3187, 0.1639, 0.6273], ["O", 0.6681, 0.3258, 0.9604], ["Nd", 0.9463, 0.7776, 0.663], ["O", 0.5081, 0.5475, 0.9626], ["Sc", 0.435, 0.4159, 0.8713], ["O", 0.5253, 0.7161, 0.8017], ["O", 0.8342, 0.6887, 0.9583], ["O", 0.1998, 0.0426, 0.7628], ["Nd", 0.8614, 0.9995, 0.7094], ["Nd", 0.6294, 0.4618, 0.9338], ["Nd", 0.3075, 0.586, 0.779], ["O", 0.3112, 0.573, 0.6793], ["Nd", 0.2304, 0.2207, 0.8228], ["O", 0.343, 0.1615, 0.9588], ["Nd", 0.2991, 0.9298, 0.7874], ["O", 0.5753, 0.1978, 0.6724], ["O", 0.002, 0.207, 0.687], ["Nd", 0.6395, 0.2401, 0.8011], ["O", 0.207, 0.9883, 0.8291], ["Nd", 0.1635, 0.5853, 0.6471], ["O", 0.8534, 0.8524, 0.8853], ["Nd", 0.1932, 0.5544, 0.8604], ["O", 0.1638, 0.5618, 0.7349], ["O", 0.626, 0.8041, 0.9237], ["Nd", 0.573, 0.159, 0.7205], ["O", 0.1564, 0.7972, 0.6274], ["Nd", 0.6617, 0.4234, 0.6513], ["O", 0.7387, 0.3141, 0.6215], ["Nd", 0.9962, 0.6246, 0.7261], ["O", 0.3516, 0.6743, 0.6217], ["Nd", 0.3889, 0.0908, 0.8694], ["O", 0.8105, 0.1291, 0.9599], ["O", 0.9639, 0.355, 0.8435], ["O", 0.5247, 0.509, 0.6281], ["O", 0.8109, 0.5613, 0.688], ["Nd", 0.8809, 0.8907, 0.9316], ["Nd", 0.6436, 0.5852, 0.8123], ["Nd", 0.5067, 0.8598, 0.8347], ["Nd", 0.9641, 0.8788, 0.7745], ["O", 0.9835, 0.99, 0.6257], ["O", 0.5993, 0.3807, 0.7329], ["Nd", 0.636, 0.0297, 0.9233], ["Nd", 0.9023, 0.1371, 0.8659], ["O", 0.1855, 0.3633, 0.9573], ["Sc", 0.6381, 0.7682, 0.8822], ["O", 0.1262, 0.3618, 0.6238], ["O", 0.182, 0.8132, 0.9628], ["O", 0.8311, 0.6305, 0.6258], ["Nd", 0.0433, 0.6712, 0.9266], ["O", 0.0026, 0.5096, 0.9614], ["O", 0.6593, 0.0008, 0.7217], ["O", 0.2947, 0.4293, 0.8446], ["O", 0.4056, 0.4393, 0.911], ["O", 0.4218, 0.5238, 0.738], ["O", 0.3462, 0.9867, 0.7097], ["O", 0.6704, 0.8927, 0.6226], ["Nd", 0.668, 0.0824, 0.6471], ["O", 0.0221, 0.6428, 0.8601], ["Nd", 0.9458, 0.2145, 0.7899], ["O", 0.7008, 0.0528, 0.8005], ["Nd", 0.2061, 0.196, 0.9249], ["O", 0.1337, 0.7129, 0.6861], ["O", 0.6076, 0.6015, 0.8587], ["Nd", 0.1339, 0.1774, 0.6496], ["O", 0.4328, 0.0014, 0.9075], ["O", 0.7272, 0.7798, 0.6844], ["O", 0.4904, 0.0297, 0.6202], ["O", 0.4022, 0.815, 0.7594], ["Nd", 0.9706, 0.324, 0.9343], ["Nd", 0.3312, 0.9888, 0.6563], ["O", 0.5548, 0.3215, 0.8811], ["Nd", 0.7994, 0.4154, 0.8711], ["O", 0.8925, 0.0376, 0.7567], ["Nd", 0.009, 0.8413, 0.8553], ["O", 0.1333, 0.9967, 0.6755], ["O", 0.4827, 0.0536, 0.8297], ["O", 0.4805, 0.9669, 0.9612], ["O", 0.9788, 0.8462, 0.7227], ["O", 0.4829, 0.1317, 0.7657], ["O", 0.9921, 0.0917, 0.8243], ["Nd", 0.203, 0.3982, 0.7129], ["O", 0.1517, 0.5402, 0.9101], ["Nd", 0.3853, 0.2901, 0.7576], ["Nd", 0.3763, 0.5998, 0.931], ["O", 0.8292, 0.5414, 0.9097], ["O", 0.04, 0.0399, 0.9617], ["O", 0.2546, 0.2205, 0.7152]]}, "definitions": "The barrier for holes is the channel's valence edge less the insulator's, and that for electrons is the insulator's conduction edge less the channel's. By our own rule, the glass's valence edge passes over one filled level for every 20 anions, which in oxides usually puts it 0.2 to 0.7 eV under the highest, and with nitrogen can put it further. Its conduction edge passes over up to as many empty levels that are spread over fewer than ten atoms.", "run_times": ["r²SCAN and HSE06 on the channel's crystal in our DFT code (4 atoms): 11 s on 16 vCPUs (Intel Xeon).", "melt, quench and vibrations of the glass with PET-MAD, 6 runs (95 atoms): 1,651 to 2,562 s each on 4 vCPUs (AMD EPYC).", "r²SCAN relaxation of the glass in our DFT code, 6 runs (95 atoms): 391 to 532 s each on 16 vCPUs (AMD EPYC, Intel Xeon).", "levels of the glass in our DFT code, once with HSE06 and twice with dielectric-dependent PBE0, 6 runs (95 atoms): 216 to 703 s each on 16 vCPUs (AMD EPYC, Intel Xeon).", "melt and quench of the insulator on the channel with PET-MAD, 10 runs (277 atoms): 896 to 1,455 s each on 16 vCPUs (AMD EPYC, Intel Xeon).", "r²SCAN relaxation of the stack in our DFT code, 10 runs (367 atoms): 586 to 1,243 s each on 16 vCPUs (AMD EPYC, Intel Xeon)."]}